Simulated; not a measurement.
{"material": "amorphous Ga₁₉Se₈₁", "family": "selector and phase-change alloys", "design": {"base": "Se", "second": "Ga", "second_percent": 19, "third": null, "third_percent": 0, "fourth": null, "fourth_percent": 0}, "nominal_atomic_percent": {"Ga": 19.0, "Se": 81.0}, "method": "One cell of this glass. A learned potential (a NEP) made a melt of about 100 atoms at 1400 K. The DFT code then cooled it on r²SCAN+rVV10's own forces, from 1200 to 300 K at 14 K/ps under 0.3 GPa, at Γ, with large-core PAW datasets, a cutoff of 300 eV, a smearing of 0.15 eV, steps of 10 fs and a loose convergence of the electrons. It then relaxed the atoms and the volume at 0 K, with its usual datasets. One cell's values scatter about the glass's. The load was chosen to bring six trial glasses near their measured densities when a learned potential cooled them. So fast a quench leaves more disorder than a real glass has, and the composition may really crystallise or unmix. The DFT code calculated the cells in r²SCAN+rVV10 at Γ, without spin. A cell counts as relaxed if no force is over 0.15 eV/Å. A learned potential proposes how the ions follow a strain or a field, and directions in which it slides are pinned. That can leave one cell's modulus a fifth too high. The moduli are Voigt's averages, an upper bound. Neighbours are counted within 0.4 Å of the sum of their covalent radii but not across four-membered rings, and their means are over the atoms. The mean bond length averages each kind of bond's median. The formation energy is from the elements' crystals, in the same build and at the same cutoff but on their own k-meshes, with no correction. The electrons' responses are plain r²SCAN's. ε∞ and the Born charges are by perturbation theory, on a shifted 2×2×2 mesh. The spectrum is the DFT code's, of independent electrons on a 2×2×2 mesh, with the empty bands raised by HSE06's shift. Tauc's line is fitted where α is 100,000 to 400,000 per cm. The index is at 1550 nm, from that spectrum alone. The index leaves out the defects' absorption, below the Tauc gap or under 0.25 eV in r²SCAN. From that cut up to the foot of the range of Tauc's fit, or to 0.2 eV above the cut if that is higher, ε₂ is capped by a curve of Tauc's form, (1 − cut/E)², which is scaled to meet the spectrum there, so that ε₂ falls to zero with no step. That shape is a choice. The cut, and the share of ε₂ that the cap keeps, are the whole glass's. A nearly gapless cell's index can be a fifth from the others'. The gap between a cell's HSE06 levels is left out where its gap at Γ in r²SCAN+rVV10 is under 0.25 eV, as such a cell may have a lower state with spin.", "check_against_measurements": "None of these values has been checked against measurements.", "atoms_in_the_cell": {"Ga": 20, "Se": 84}, "density_g_per_cm3": 4.332, "youngs_modulus_gpa": null, "mean_coordination": 2.558, "mean_bond_length_angstrom": 2.402, "formation_energy_ev_per_atom": -0.215, "refractive_index": 2.563, "tauc_gap_ev": 1.463, "bulk_modulus_gpa": null, "shear_modulus_gpa": null, "hse06_gap_between_levels_at_gamma_ev": null, "failures": ["It gave no response to a field. Its gap in r²SCAN is under 0.25 eV, at Γ or on a 2×2×2 mesh, which is too narrow for a response to a field."], "structure_relaxed_by_dft": {"cubic_cell_side_angstrom": 14.545, "positions_angstrom": {"Ga": [[9.456, 8.411, 1.566], [3.705, 2.231, 3.213], [6.977, 9.312, 4.055], [14.396, 11.731, 2.647], [14.379, 5.372, 13.868], [6.344, 9.127, 0.121], [9.545, 2.399, 12.832], [9.378, 14.219, 7.655], [1.716, 14.432, 1.023], [0.462, 10.396, 8.238], [3.012, 5.3, 1.023], [0.416, 2.566, 0.817], [7.22, 1.52, 1.353], [12.34, 8.845, 3.208], [12.623, 7.715, 9.006], [14.15, 7.094, 6.167], [3.671, 2.821, 9.296], [6.784, 1.126, 8.739], [7.731, 5.636, 13.557], [14.406, 5.566, 2.928]], "Se": [[9.051, 7.962, 3.956], [3.46, 12.236, 9.621], [12.544, 0.958, 6.535], [8.826, 0.472, 10.064], [11.701, 8.118, 1.007], [12.58, 0.067, 4.41], [4.083, 5.646, 11.355], [9.016, 10.788, 1.342], [14.055, 10.711, 10.441], [5.42, 10.154, 6.975], [5.928, 8.092, 7.859], [9.937, 4.573, 13.968], [3.951, 11.674, 14.171], [2.442, 9.057, 8.068], [6.795, 4.83, 8.953], [7.56, 3.633, 2.467], [10.327, 1.719, 6.779], [9.161, 8.586, 12.257], [13.265, 11.825, 14.192], [1.91, 11.825, 12.745], [2.404, 13.572, 11.376], [12.702, 6.604, 4.272], [1.846, 3.937, 13.948], [13.665, 8.463, 11.031], [13.226, 4.269, 1.26], [11.829, 4.239, 7.733], [4.437, 6.386, 13.919], [2.858, 13.058, 7.567], [5.019, 0.497, 1.94], [11.081, 5.704, 12.127], [5.53, 12.707, 12.798], [7.21, 1.802, 13.463], [6.052, 3.934, 13.569], [2.089, 6.822, 10.956], [4.412, 5.135, 8.844], [7.568, 6.998, 11.611], [7.459, 7.136, 0.946], [4.402, 4.448, 2.746], [6.03, 6.643, 5.877], [0.546, 12.589, 7.264], [1.207, 4.506, 4.559], [8.76, 14.403, 2.016], [5.049, 7.935, 4.227], [10.551, 9.701, 4.606], [14.454, 9.736, 3.775], [11.399, 10.759, 13.37], [8.584, 10.524, 9.244], [13.175, 9.142, 7.111], [10.594, 12.424, 11.828], [0.454, 7.625, 14.346], [9.478, 8.956, 7.798], [0.808, 2.25, 6.915], [0.722, 1.227, 9.035], [10.499, 1.351, 1.447], [5.034, 1.257, 10.307], [13.722, 5.665, 8.155], [1.53, 3.008, 10.339], [1.848, 6.549, 5.595], [7.845, 10.406, 13.078], [7.089, 13.95, 7.127], [3.141, 2.81, 6.739], [10.844, 11.219, 9.863], [11.021, 0.803, 13.784], [9.776, 2.623, 10.474], [14.498, 0.596, 14.155], [6.719, 10.729, 1.976], [3.743, 0.693, 14.498], [12.391, 12.572, 1.763], [2.883, 8.947, 10.373], [4.129, 8.844, 13.941], [1.38, 1.631, 2.846], [6.283, 11.087, 11.287], [13.17, 4.697, 11.902], [7.163, 3.114, 7.429], [10.269, 7.168, 9.139], [1.5, 7.097, 1.849], [10.219, 5.439, 6.53], [7.377, 10.849, 5.809], [10.948, 12.822, 4.772], [4.253, 1.252, 5.367], [2.013, 12.401, 2.197], [10.424, 4.436, 4.355], [10.978, 12.468, 7.094], [8.834, 2.71, 4.255]]}}, "notes_on_the_results": {"why_null": "Values of hse06_gap_between_levels_at_gamma_ev that aren't known to be sound are left out. Values of youngs_modulus_gpa, bulk_modulus_gpa and shear_modulus_gpa that aren't known to be sound are left out."}, "run_times": ["melt and quench on a learned NEP in LAMMPS, and an anneal on PET-MAD-S 1.6, of which only 4 hot melts are used here, 6 runs (97 to 104 atoms): 1,029 to 1,109 s each on 4 vCPUs (AMD EPYC).", "r²SCAN+rVV10 dynamics in the DFT code, for one of a quench's four stages, 16 runs (97 to 104 atoms): 178 to 256 s each on one H100.", "r²SCAN+rVV10 relaxation, 4 runs (97 to 104 atoms): 461 to 911 s each on 8 vCPUs (Intel Xeon).", "r²SCAN optical spectrum and HSE06 levels in the DFT code, 4 runs (97 to 104 atoms): 125 to 194 s each on 16 vCPUs (AMD EPYC).", "r²SCAN+rVV10 elastic constants in the DFT code, with the ions' moves proposed by the learned potential PET-MAD-S 1.6, 4 runs (97 to 104 atoms): 212 to 613 s each on 16 vCPUs (AMD EPYC, Intel Xeon).", "r²SCAN response to a field in the DFT code, 2 runs (97 to 103 atoms): 19 to 28 s each on one H100.", "r²SCAN+rVV10 force constants in the DFT code, along moves proposed by the learned potential PET-MAD-S 1.6, 2 runs (97 to 103 atoms): 228 to 296 s each on 16 vCPUs (AMD EPYC, Intel Xeon)."]}